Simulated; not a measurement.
{"formula": "K3SbS4", "space_group": "Cmc2_1", "property": "second-order optical susceptibility", "method": {"name": "r²SCAN perturbation theory to third order, for the electrons at low frequency with the ions held, on the structure from r²SCAN+rVV10", "program": "The DFT code, with our own scripts for the figures over directions", "known_error": "In our tests on 17 crystals with gaps over 1.5 eV in r²SCAN, a main entry was typically 15% from the one measured with infrared light and at worst 3 times it, in NaNO₂, and small entries were far rougher."}, "notes": ["The response has local fields but no excitons, and keeps r²SCAN's own gap, which is about 2.7 eV on its k-mesh, though a mesh can miss the band edges.", "d is half of χ⁽²⁾, in Voigt's notation with x, y and z along a, b and c. Symmetry, and Kleinman's at low frequency, gives the entries that aren't listed, and all change sign in the inverted crystal.", "A powder's d is Kurtz and Perry's root mean square over orientations, which ignores phase matching. The largest d is a size, without its sign.", "Miller's ratio is the powder's d over the cube of the mean linear susceptibility.", "A direction in square brackets is a lattice vector's.", "The values leave out spin–orbit coupling.", "The remaining notes are on the crystal's structure and ground state.", "The gap in r²SCAN+rVV10 is typically 20 to 30% too narrow, by our tests."], "values": {"powder_d_pm_per_V": 8.93, "largest_d_with_pump_and_harmonic_polarised_alike_pm_per_V": 14.0, "light_polarised_for_that_d": "along [101]", "d_pm_per_V": {"d31": 11.8, "d32": -8.85, "d33": 1.74}, "refractive_indices_for_light_polarised": {"along a": 1.934, "along b": 1.916, "along c": 1.927}, "miller_ratio_pm_per_V": 0.45}, "structure": {"cell": {"a": 10.585, "b": 11.229, "c": 7.64}, "sites": [["K", "4a", 0, 0.2026, 0], ["K", "8b", 0.2235, 0.4698, 0.0091], ["Sb", "4a", 0, 0.2552, 0.5009], ["S", "4a", 0, 0.07, 0.356], ["S", "4a", 0, 0.4106, 0.294], ["S", "8b", 0.1808, 0.2707, 0.6776]], "relaxed_in": "r²SCAN+rVV10", "starting_structure": "a measured one from the Crystallography Open Database"}, "ground_state": {"method": "r²SCAN+rVV10", "program": "dft", "energy_above_hull_meV_per_atom": 0, "magnetic_order": "none"}, "run_times": {"this_property": ["r²SCAN DFPT Raman tensors and χ⁽²⁾ with their ground state (16 atoms, 3×3×3 k-mesh, further k-points of its own for the field's response): 6.3 min on 16 vCPUs (AMD EPYC)."]}}